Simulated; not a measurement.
{"formula": "Ca2AuZn4Ga3", "space_group": "P-4m2", "property": "optical response and colour of a metal", "method": {"name": "r²SCAN", "program": "dft", "known_error": "In our tests on 21 metals, its reflectance near 633 nm missed the measured one by 4 percentage points in the median, but by 19 to 28 in copper, TiN and AuAl₂, and in an earlier test by 38 in VN."}, "notes": ["The spectrum is that of independent particles, without local fields or spin–orbit coupling. The free electrons' damping isn't calculated, but taken as 0.1 eV. The transitions between bands are smeared by 0.1 eV, and their lifetimes, which would smooth peaks and dips, are left out.", "A reflectance is a flat surface's at normal incidence, and the colour is that of its mirror reflection in daylight. They and ε are means over polarisations. The film is free-standing and has that mean ε, and the sunlight is AM1.5G. The sphere is far smaller than the wavelength, and a value for a range is a mean over photon energy.", "The lowest plasmon is taken as the first energy at which ε₁ rises through zero with an ε₂ under 2, or under 5 if that zero is sharp. The strongest peak of energy loss can lie far higher. Over 8 eV ε₁ often grazes zero, so the plasmon can be many eV wide, and another zero could have counted. Its energy hasn't been tested against measurement."], "values": {"unscreened_plasma_energy_of_free_electrons_eV": 5.82, "least_unscreened_plasma_energy_over_polarisations_eV": 5.19, "polarisation_of_plasmon_and_onset": "across c", "lowest_plasmon_eV": 12.7, "interband_onset_eV": null, "reflectance_percent": {"450 nm": 52, "550 nm": 60, "633 nm": 60, "650 nm": 61}, "permittivity_at_633_nm": {"ε1": -5.6, "ε2": 15}, "interband_ε2": {"0.5 eV": 85, "0.75 eV": 39, "1 eV": 29, "1.25 eV": 18, "1.5 eV": 14, "2 eV": 15, "3 eV": 11, "5 eV": 5.8}, "plasmonic_quality_−ε1/ε2_at_633_nm": 0.37, "colour_CIELAB": {"L*": 81, "a*": -1, "b*": 6, "C*": 6}, "sunlight_absorbed_by_an_opaque_piece_percent": 31, "daylight_through_a_10_nm_film_percent": 28, "width_of_hyperbolic_range_eV": 0.0, "absorption_of_a_small_sphere_in_water_um2_per_um3": {"400 to 700 nm": 20, "700 to 1350 nm": 4.9}, "mean_interband_ε2_from_800_to_2500_nm": 32}, "structure": {"cell": {"a": 4.192, "c": 10.827}, "sites": [["Ca", "2g", 0, 0.5, 0.2502], ["Au", "1a", 0, 0, 0], ["Zn", "1c", 0.5, 0.5, 0.5], ["Zn", "1d", 0, 0, 0.5], ["Zn", "2g", 0, 0.5, 0.8604], ["Ga", "1b", 0.5, 0.5, 0], ["Ga", "2g", 0, 0.5, 0.6338]], "relaxed_in": "r²SCAN", "starting_structure": "a calculated one from the Alexandria database"}, "ground_state": {"method": "r²SCAN", "program": "dft", "energy_above_hull_meV_per_atom": 49, "magnetic_order": "none"}, "notes_on_the_results": {"notes": ["The free electrons' plasma energy is 5.82 eV (6.1 across c and 5.2 along c). The plasmon is given for light polarised across c, where the crystal conducts best. With the transitions between bands, the lowest plasmon lies at 12.70 eV, where that polarisation's ε₁ rises through zero and ε₂, with the free electrons' part, is 0.61.", "Up to 8 eV, the mean ε₂ of the transitions between bands has a local peak of 16 at 2.1 eV. For light polarised across c, the ε₂ of the transitions between bands is already over 1 at 0.3 eV, the lowest energy that is looked at, so no onset is given. A clear window, in which it stays under 1 just above the plasmon, is looked for only where the plasmon lies under 5 eV.", "At 633 nm, depending on the polarisation, it reflects 57% across c and 66% along c, a contrast of 9 points.", "The absorption of a small sphere of it in water has no strong, clear peak between 0.5 and 5 eV, but rises to 93 μm² per μm³ by 5 eV. The sphere's plasmon needs ε₁ near −3.5 and a small ε₂.", "From 2.57 eV to 2.78 eV, ε₁ is negative for one polarisation and positive for another. But to count as hyperbolic it has to be larger in size than ε₂ in both, and no such range is 0.05 eV wide. Within that stretch it comes nearest at 2.68 eV, where ε is −5.9 + 12i across c and 0.42 + 11i along c."]}, "run_times": {"this_property": ["r²SCAN single point with independent-particle optics (10 atoms, 324 k-points, 162-point k-mesh for the optics, 132 bands, k·p interpolation between the k-points): 1.9 min on 4 vCPUs (AMD EPYC)."]}}